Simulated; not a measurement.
{"formula": "Fe3Rh2Pt", "space_group": "P4/mmm", "property": "Bader charges", "method": {"name": "r²SCAN, with Bader's analysis of the density", "program": "our DFT code", "known_error": "In our tests on over 100 crystals, our DFT code's and VASP's mean charges of an element differed by 0.01 e in the median, and by about 0.3 e at most, in perchlorates, where our DFT code's match a calculation with all the electrons."}, "notes": ["Sites are numbered by element in the order of the structure's list, and are given only where an element's atoms differ by 0.05 e or more.", "A Bader charge is not an oxidation state: in a salt it's usually smaller, and in an alloy it also counts how the atoms share the space.", "Our own script averages the atoms' charges, and gives any maximum of the density on a bond between two like atoms of a non-metal or metalloid to those atoms.", "Electrons between the atoms, as in an electride, count as an atom's unless the density has a maximum there.", "The values leave out spin–orbit coupling.", "The remaining notes are on the crystal's structure and ground state.", "r²SCAN puts the magnetic metals Cr, Fe and Co too low in energy beside many of their compounds, so one that has been made can seem unstable, most of all where that element is among its competing phases.", "r²SCAN can give a metal moments that are too large, or that the real one lacks, and can choose the wrong order."], "caution": "The crystal's structure or ground state is in some doubt; see the notes after the results.", "structure": {"cell": {"a": 2.816, "c": 10.162}, "sites": [["Fe", "1a", 0, 0, 0], ["Fe", "2g", 0, 0, 0.3248], ["Rh", "2h", 0.5, 0.5, 0.1641], ["Pt", "1d", 0.5, 0.5, 0.5]], "relaxed_in": "r²SCAN", "starting_structure": "a calculated one from the Alexandria database"}, "values": {"mean_charges_e": {"Fe": 0.72, "Rh": -0.67, "Pt": -0.82}, "charges_of_unlike_sites_e": {"Fe1": 0.65, "Fe2": 0.75}, "mean_basin_volumes_Å3": {"Fe": 10.1, "Rh": 16.1, "Pt": 18.1}}, "ground_state": {"method": "r²SCAN", "program": "our DFT code", "energy_above_hull_meV_per_atom": 39, "magnetic_order": "antiferromagnetic"}, "notes_on_the_results": {"notes": ["The remaining notes are on the crystal's structure and ground state.", "Against the structure on which the magnetic orders were first compared, the lowest one's relaxation strains the crystal by up to 1.7% and shifts atoms by up to 0.05 Å."]}, "run_times": {"this_property": ["Our DFT code, r²SCAN single point with Bader charges (12 atoms, 576 k-points, spin-polarised): 19 s on 16 vCPUs (AMD EPYC)."]}}